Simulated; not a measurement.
{"formula": "Sm2H4S", "space_group": "R-3m", "property": "refractive index and optical absorption", "method": {"name": "r²SCAN by independent particles, moved to HSE06's gap, without excitons, local fields, phonons or spin–orbit coupling", "program": "our DFT code", "known_error": "We have no test with 4f electrons held in the core, and in our tests on 54 other crystals with direct gaps over 1.2 eV, it missed the refractive index measured below the gap by 3% on average."}, "notes": ["The 4f electrons of Sm are held in the core, so every transition from or to them is missing, and the real crystal can absorb light below these onsets.", "The onsets share the error of HSE06's gap. In our tests on six semiconductors with 4f electrons in the core, HSE06's gap was narrower than the measured one, mostly an edge of absorption, by 0.35 eV on average and by up to 0.6.", "The remaining notes are on the crystal's structure and ground state.", "Sm is calculated as trivalent, with its 4f electrons held in the core, so their moment and levels are left out. Its PAW file is pslibrary's, regenerated with an added f projector that was set by agreement with VASP.", "Sm's empty 4f level may really lie below the conduction band, and narrow the gap.", "The gap in r²SCAN is typically 20 to 30% too narrow, by our tests."], "values": {"refractive_index_at_long_wavelengths": 2.59, "electronic_permittivity": 6.71, "refractive_index_at_589_nm": 3.02, "refractive_index_at_589_nm_by_polarisation": {"across c": 3.2, "along c": 2.62}, "birefringence_at_long_wavelengths": 0.203, "birefringence_at_589_nm": 0.579, "abbe_number": null, "onset_of_direct_absorption_at_1_per_μm_eV": 2.09, "onset_above_band_gap_eV": 0.18, "onset_of_direct_absorption_at_10_per_μm_eV": 3.01, "direct_absorption_at_589_nm_per_μm": 5.6, "efficiency_of_an_ideal_solar_cell_0.5_μm_thick_by_direct_absorption_percent": 18.6}, "structure": {"cell": {"a": 3.825, "c": 21.312}, "sites": [["Sm", "6c", 0, 0, 0.2445], ["H", "6c", 0, 0, 0.137], ["H", "6c", 0, 0, 0.432], ["S", "3a", 0, 0, 0]], "relaxed_in": "r²SCAN", "starting_structure": "a guess, made by putting other elements into another crystal's structure, and relaxing or resizing it with learned potentials"}, "ground_state": {"method": "r²SCAN", "program": "our DFT code", "energy_above_hull_meV_per_atom": 0, "magnetic_order_without_4f_moments": "none"}, "notes_on_the_results": {"notes": ["Every transition is moved up by 0.37 eV, which makes the least direct gap 2.09 eV, as in HSE06. The band gap in HSE06 is 1.92 eV, and without phonons nothing is absorbed between the two.", "The transition across r²SCAN's least direct gap, at Γ, is allowed: its Kane energy 2|p|²/m is 12.07 eV, as a mean over polarisations (18 across c and 0.00 along c). That is summed over the 2 transitions within about 0.03 eV of the lowest.", "Some polarisation reaches 1 per μm at 2.09 eV, and at 2.43 eV all of them do, a spread of 0.34 eV. By axis, it is first reached at 2.09 eV across c and 2.43 eV along c.", "Up to 9 eV, the mean ε₂, smoothed by 0.1 eV, has peaks of 1.7 at 2.3 eV, 9.6 at 5.5 eV and 9.6 at 7.1 eV.", "Light of 589 nm lies above the direct gap, so the index there is the real part of a complex one, which we haven't tested and which can change fast with the wavelength. The mean index doesn't rise from 656 nm to 486, where it is 2.85 and 2.80, so it has no Abbe number.", "Sunlight (AM1.5G) offers 16.6 mA/cm² above the band gap of 1.92 eV, of which a film 500 nm thick on a mirror, with no reflection at its front, absorbs 12.6 by direct transitions. With only the radiative loss of a perfect absorber with that gap, a film's efficiency would be 18.6%."]}, "run_times": {"this_property": ["Our DFT code, HSE06 single point with band energies (7 atoms, 108 k-points, bands at 3 k-points): 23 s on 16 vCPUs (Intel Xeon).", "Our DFT code, r²SCAN single point with independent-particle optics (7 atoms, 242 k-points, 121-point k-mesh for the optics, 47 bands, k·p interpolation between the k-points): 29 s on 4 vCPUs (Intel Xeon).", "Our DFT code, r²SCAN single point with independent-particle optics (7 atoms, 242 k-points, 1 k-point for the optics, 21 empty bands): 8 s on 4 vCPUs (Intel Xeon).", "Together these used 8.6 vCPU-minutes."]}}